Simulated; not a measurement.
{"formula": "HfZrAl4", "space_group": "F-43m", "property": "phonon-limited electrical resistivity", "method": {"name": "Harmonic phonons and their coupling to the electrons by linear response in PBEsol, with spin–orbit coupling, and then the Boltzmann equation, whose result our own script scales to the converged plasma energy", "program": "dft", "known_error": "In our tests on 16 heavy metals it gave 0.6 to 1.3 times the measured resistivities, and typically 0.85 times."}, "notes": ["Hf and Zr are ordered here on sites with like surroundings, over which a real sample may mix them at random. The resistivity is the ordered model's. Scattering by disorder is left out, and can far outweigh the phonons', so the disordered alloy's may be many times higher.", "The mesh of phonons stands for a supercell 13 Å wide. The electrons' smearing of 0.4 eV, with which the phonons were calculated, can hide a weak charge-density wave. For the sums over the Fermi surface, the phonons and their coupling were interpolated onto a much denser mesh.", "The wire is a square one along an edge of the cubic cell, whose walls scatter every electron diffusely. Wires in other directions may differ: in our two tests on cubic metals, they gave up to 7% more in NiAl, and about twice as much in ReO₃.", "In our tests on 19 superconductors, which were without spin–orbit coupling, λ in PBEsol missed the value inferred from experiment by a factor of 1.4 on average.", "It's in PBEsol since we don't run r²SCAN's linear response with spin–orbit coupling."], "caution": "Some of these results are doubtful; see the notes after them.", "values": {"resistivity_300K_microohm_cm": 37, "resistivity_rise_300K_percent_per_K": 0.38, "resistivity_77K_microohm_cm": 4.9, "resistivity_of_8nm_wire_along_best_of_three_axes_300K_microohm_cm": 120, "current_weighted_mean_free_path_300K_nm": 23, "drude_lifetime_300K_fs": 56, "electronic_thermal_conductivity_by_wiedemann_franz_300K_W_per_m_K": 20, "plasma_energy_eV": 1.5, "root_mean_square_fermi_speed_1e6_m_per_s": 0.27, "states_of_both_spins_at_fermi_level_per_eV_per_atom": 0.22, "electron_phonon_coupling_lambda": 0.08, "transport_electron_phonon_coupling": 0.1, "phonon_energy_below_which_half_of_the_transport_coupling_lies_meV": 19, "phonon_energy_below_which_half_of_the_resistivity_at_77K_lies_meV": 17}, "structure": {"cell": {"a": 7.467}, "sites": [["Hf", "4a", 0, 0, 0], ["Zr", "4c", 0.25, 0.25, 0.25], ["Al", "16e", 0.6251, 0.6251, 0.6251]], "relaxed_in": "r²SCAN", "starting_structure": "a calculated one from the Alexandria database"}, "ground_state": {"method": "r²SCAN", "program": "dft", "energy_above_hull_meV_per_atom": 5, "magnetic_order": "none"}, "notes_on_the_results": {"notes": ["The ground state is a semimetal, whose bands overlap by under 0.5 eV, so the values depend strongly on where the functional puts the bands' edges. Two such crystals that we compared with measurements got only about a third of their measured resistivities.", "The values aren't for the structure given, but for the one to which it relaxes again in PBEsol without spin–orbit coupling, where its volume is 1.2% smaller.", "In μΩ cm, the resistivity is 1207 times the transport coupling, λ_tr, over the square of the plasma energy in eV, times 0.93 for how fully 300 K excites the phonons, and times 0.77 for the rest: the current favours the states that scatter least, and the bands change within kT of the Fermi level. The rise with temperature and the value at 77 K are by Ziman's formula, which at 77 K lay 10 to 80% above the full Boltzmann equation in our tests.", "The mean free path isn't scaled to the converged plasma energy, and its convergence with the mesh for the Fermi surface wasn't checked. With an eighth of the points on the mesh for the Fermi surface, the resistivity comes out within 1%, and the wire's differs by under 1%. The full mesh's density of states is within 3% of the converged one. The phonons' own mesh wasn't refined. At q = (0.5, 0.5, 0.5) in the reciprocal axes of the cell that is given, where a distortion would double the primitive cell, the phonons are merely interpolated, so an instability there could be missed."]}, "run_times": {"this_property": ["PBEsol single point, 2 runs (6 atoms): 5 s (5×5×5 k-mesh) and 6 s (1,024 k-points) on 4 vCPUs (Intel Xeon).", "PBEsol relaxation (6 atoms, 7×7×7 k-mesh, 5 steps): 8 s on 4 vCPUs (Intel Xeon).", "PBEsol+SOC DFPT electron–phonon coupling with its ground state, Boltzmann resistivity and Eliashberg equations (6 atoms, 432 k-points, 16-point q-mesh, 8,192-point fine k- and q-mesh): 27 min on 60 vCPUs (Intel Xeon).", "Together these used 27 vCPU-hours."]}}